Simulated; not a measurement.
{"formula": "GdFe3(BO3)4", "space_group": "R32", "property": "relaxed structure and ground state", "method": {"name": "r²SCAN+D3", "program": "dft", "in_general": "The crystal is relaxed with density functional theory in a plane-wave PAW code, using r²SCAN+D3, with spin. That is r²SCAN, a meta-GGA functional, with the D3(BJ) correction for dispersion forces. DFT starts from a learned potential's guess (PET-MAD or PET-OMat) where that lies near the starting structure, and from the starting structure too where the guess goes far. A few collinear magnetic orders are tried wherever a moment survives, and the relaxation keeps the starting symmetry unless such an order lowers it. All this is at 0 K, for perfectly ordered crystals, without zero-point energy, spin–orbit coupling or a Hubbard U. D3 adds an attraction between pairs of atoms, whose strength goes by their elements and their numbers of neighbours. It is used with Becke–Johnson damping and without its three-body term. D4 has one, but its pair terms differ too, since they depend on charges and have other fitted numbers. In the binding between layers, chains or molecules, that difference outweighed the triples in about half of 38 crystals that we compared. For some elements the pairs' strength can change abruptly with the number of neighbours, which put steps of up to 75 meV per atom in the energies of their measured crystals as we scaled the cells. Such steps turned up with Cr, Mn, Fe, Co, Ni, Ge, Mo, Tc, Ru, Pd, In, Sn, W, Re, Tl and Pb, though seldom with some of them."}, "notes": ["The dispersion term of r²SCAN+D3 can change abruptly with an atom's number of neighbours. As we scaled measured crystals' cells, this put steps of up to 43 meV per atom in the energies of some with Fe. We didn't check this crystal or its elements' references for such a step. One could make its cell and energy wrong."], "values": {"volume_Å3_per_atom": 9.96, "density_g_per_cm3": 4.67, "formation_energy_eV_per_atom": -2.418, "band_gap_eV": 1.93, "least_direct_gap_eV": 1.96, "magnetic_order": "antiferromagnetic", "net_spin_moment_μB_per_formula_unit": 0.0, "largest_atomic_spin_moment_μB": 6.9}, "structure": {"cell": {"a": 9.557, "c": 7.555}, "sites": [["Gd", "3a", 0, 0, 0], ["Fe", "9d", 0.549, 0, 0], ["B", "3b", 0, 0, 0.5], ["B", "9e", 0.4487, 0, 0.5], ["O", "9e", 0.5922, 0, 0.5], ["O", "9e", 0.856, 0, 0.5], ["O", "18f", 0.0243, 0.2117, 0.1828]], "relaxed_in": "r²SCAN+D3", "starting_structure": "a measured one from the Crystallography Open Database", "before_relaxation": {"space_group": "R32", "cell": {"a": 9.52, "c": 7.544}, "sites": [["Gd", "3a", 0, 0, 0], ["Fe", "9d", 0.5499, 0, 0], ["B", "3b", 0, 0, 0.5], ["B", "9e", 0.4474, 0, 0.5], ["O", "9e", 0.5913, 0, 0.5], ["O", "9e", 0.8558, 0, 0.5], ["O", "18f", 0.0254, 0.2125, 0.1824]]}}, "measured": ["Measured at 297 K: a = 9.520 Å and c = 7.544 Å (Klimin et al., Acta Crystallographica B, 2005; COD 2100206). The relaxed volume is 0.9% larger. In the measured cell, the relaxed fractional coordinates put every atom within 0.02 Å of its measured place."], "notes_on_the_results": {"notes": ["Relaxed GdFe₃(BO₃)₄: space group R32, 20 atoms in the primitive cell, 9.96 Å³ per atom, 4.67 g/cm³", "Neighbours: Gd has 6 O at 2.36 Å [distorted GdO₆ trigonal prism; 6 more O at 3.16 Å]. Fe has 6 O (2 at 1.97, 2 at 2.02 and 2 at 2.04 Å) [FeO₆ octahedron, angles 77 to 101°]. B1 and B2 have 3 O at 1.37 to 1.38 Å. O1 and O2 have 1 B at 1.37 to 1.38 Å and 2 Fe at 2.02 to 2.04 Å. O3 has 1 B at 1.37 Å, 1 Fe at 1.97 Å (B–O–Fe 132°) and 1 Gd at 2.36 Å. The shortest Fe–Fe distance is 3.18 Å and Gd–Fe 3.76 Å.", "Formation energy: −2.418 eV per atom, from ferromagnetic hcp Gd (space group P6_3/mmc), ferromagnetic bcc Fe (space group Im-3m), α-rhombohedral B (space group R-3m) and O₂ molecules.", "Magnetism: antiferromagnetic, with no net moment. Fe spins are opposed in all of the Fe–Fe pairs at 3.18 Å and in all at 4.37 Å. Gd spins are opposed in all of the Gd–Gd pairs at 6.07 Å and in none at 7.47 Å. The moments within atomic spheres, whose radii are about 0.4 of each atom's shortest bond and so grow with it, are Gd ±6.90, Fe ±3.95, O3 ±0.07 μB.", "This is the lowest state found from ten collinear starts. On the structure relaxed from parallel spins, rougher runs with fewer k-points give the states these energies in meV per Gd or Fe atom, by the share of pairs that are opposed: this order (all of Fe–Fe at 3.17 Å, all at 4.38 Å and none of Fe–Gd at 3.77 Å), −26; all of Fe–Fe at 3.17 Å, all at 4.38 Å and all of Fe–Gd at 3.77 Å, −25; all of Fe–Fe at 3.17 Å, 1/3 at 4.38 Å and 2/3 of Fe–Gd at 3.77 Å, −23; parallel, 0; Fe opposed to Gd (none of Fe–Fe at 3.17 Å, none at 4.38 Å and all of Fe–Gd at 3.77 Å), +1.0. With each relaxed and with the full k-points, this state lies 27 meV per Gd or Fe atom below parallel spins. The list leaves out further states, from −22 up.", "Band gap (r²SCAN+D3): 1.93 eV, indirect. The least direct gap is 1.96 eV. That is in the zone of the magnetic cell, which is twice as large as the crystal's primitive cell and folds its bands."]}, "run_times": {"this_calculation": ["r²SCAN+D3 single point, 10 runs (spin-polarised): from 12 s (20 atoms, 28 k-points, light settings) to 35 s (20 atoms, 54 k-points) on 4 vCPUs, summing to 3.6 min.", "r²SCAN+D3 single point, 4 runs (spin-polarised): from 9 s (40 atoms, 16 k-points, light settings) to 37 s (20 atoms, 6×6×6 k-mesh) on 16 vCPUs, summing to 81 s.", "r²SCAN+D3 relaxation, 2 runs (spin-polarised): 10 s (20 atoms, 54 k-points, 6 steps) and 17 s (40 atoms, 3×3×3 k-mesh, 5 steps) on 16 vCPUs (AMD EPYC).", "r²SCAN+D3 single point with band energies, 2 runs (40 atoms, 108 k-points, spin-polarised): 43 s (bands at 43 k-points) and 50 s (bands at 27 k-points) on 16 vCPUs.", "s-dftd3, D3 dispersion energies at several volumes (20 atoms): 2 s on 4 vCPUs (AMD EPYC).", "Together these used 68 vCPU-minutes."]}}